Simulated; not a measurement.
{"formula": "MnCr2VO8", "space_group": "Cmmm", "property": "band gap", "method": {"name": "HSE06, without phonons or spin–orbit coupling", "program": "dft", "known_error": "In our tests HSE06 and r²SCAN disagreed on which magnets are half-metals, as on Co₂MnSi and Co₂FeSi, and we have no test of one spin's gap against measurement."}, "notes": ["HSE06 exaggerates a metal's splitting of the spins, and can make a half-metal of one that really has no such gap, or no moments.", "The calculation keeps the crystal's symmetry, so it could miss a gap that needs orbitals or charges to order, or atoms to pair.", "The remaining notes are on the crystal's structure and ground state.", "r²SCAN+U can choose the wrong magnetic order, or give one to a crystal that really has none."], "caution": "The crystal's structure or ground state is in some doubt; see the notes after the results.", "values": {"band_gap_eV": 0.0, "gap_of_one_spin_eV": 2.21, "sizes_of_the_largest_moments_within_atomic_spheres_μB": {"Mn": 2.5, "Cr": 2.1, "V": 0.2}}, "structure": {"cell": {"a": 6.266, "b": 6.337, "c": 5.768}, "sites": [["Mn", "2a", 0, 0, 0], ["Cr", "4l", 0, 0.5, 0.2488], ["V", "2d", 0, 0, 0.5], ["O", "4g", 0.2997, 0, 0], ["O", "4h", 0.3009, 0, 0.5], ["O", "8n", 0, 0.1919, 0.2544]], "relaxed_in": "r²SCAN+U (U = 1.7 eV on Mn, 1 eV on Cr and 1 eV on V)", "starting_structure": "a calculated one from the Alexandria database"}, "ground_state": {"method": "r²SCAN+U", "program": "dft", "energy_above_hull_meV_per_atom": 46, "band_gap_eV": 0.0, "magnetic_order": "ferrimagnetic", "kind_of_order_is_decided_in_this_method": false}, "notes_on_the_results": {"notes": ["It is a half-metal in HSE06: the minority spin has a gap of 2.21 eV, with the Fermi level about 1.4 eV above the gap's lower edge.", "In r²SCAN+U it is a half-metal too.", "The remaining notes are on the crystal's structure and ground state.", "The magnetic order is undecided, since the lowest states are too close to rank with confidence.", "The crystal comes out as a metal with its U, which suits insulators: a U favours moments, and an order of charges or orbitals that would open a gap can be missed."]}, "run_times": {"this_property": ["HSE06 single point with band energies, 2 runs (12 atoms, 180 k-points, bands at 11 k-points, spin-polarised): 63 to 76 s each on 16 vCPUs (AMD EPYC).", "PBEsol+U single point, 6 runs (12 atoms, 32 k-points, spin-polarised): 6 to 10 s each on 4 vCPUs (AMD EPYC), summing to 49 s.", "PBEsol+U search for the lowest filling of the orbitals (12 atoms, 32 k-points, spin-polarised, light settings): 7 s on 4 vCPUs (AMD EPYC).", "Together these used 41 vCPU-minutes."]}}